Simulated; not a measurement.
{"formula": "TmCd2SbO6", "space_group": "R3", "property": "effective masses", "method": {"name": "r²SCAN without spin–orbit coupling or phonons, as the bare bands' conductivity masses, averaged over each edge's carriers at 300 K", "program": "Our DFT code and BoltzTraP2 26.3.1"}, "notes": ["A carrier's mass is the harmonic mean over directions.", "The distance to the next band is the least at one k-point, among the states within 0.1 eV of the edge.", "Real 4f levels, which are left out, can lie within the gap, and then take the place of a band edge.", "The remaining notes are on the crystal's structure and ground state.", "Tm is calculated as trivalent, with its 4f electrons held in the core, so their moment and levels are left out. Its PAW file is pslibrary's, regenerated with an added f projector that was set by agreement with VASP.", "Tm's empty 4f level may really lie below the conduction band, and narrow the gap.", "The gap in r²SCAN is usually too narrow, unless a real 4f level lies inside it.", "The ground state's values with spin–orbit coupling are our DFT code's without it, plus the changes that VASP finds in r²SCAN, since our DFT code can't add it with our PAW files that hold 4f electrons in the core."], "caution": "Some of these results are doubtful; see the notes after them.", "structure": {"cell": {"a": 5.568, "c": 14.394}, "sites": [["Tm", "3a", 0, 0, 0], ["Cd", "3a", 0, 0, 0.2247], ["Cd", "3a", 0, 0, 0.7285], ["Sb", "3a", 0, 0, 0.5043], ["O", "9b", 0.0335, 0.6301, 0.2571], ["O", "9b", 0.0608, 0.3418, 0.0979]], "relaxed_in": "r²SCAN", "starting_structure": "a calculated one from the Alexandria database"}, "values": {"electron_mass_mₑ": 0.29, "electron_masses_by_direction_mₑ": {"in the ab plane": 0.29, "along c": 0.31}, "electron_density_of_states_mass_mₑ": 0.29, "effective_density_of_conduction_states_at_300_K_per_cm3": 3.9e+18, "conduction_bottom_at": "Γ", "distance_to_the_next_conduction_band_eV": 3.07, "hole_mass_mₑ": 3.4, "hole_masses_by_direction_mₑ": {"in the ab plane": 3.1, "along c": 4.0}, "hole_density_of_states_mass_mₑ": 5.3, "effective_density_of_valence_states_at_300_K_per_cm3": 3.1e+20, "valence_top_at": "Γ", "distance_to_the_next_valence_band_eV": 0.0}, "ground_state": {"method": "r²SCAN", "program": "our DFT code", "energy_above_hull_meV_per_atom": 0, "magnetic_order_without_4f_moments": "none"}, "notes_on_the_results": {"notes": ["Two bands meet at the valence top, to within 5 meV."], "on_the_method": {"known_error": "We have no test on bands as narrow as its holes', whose masses depend strongly on the functional, and whose real carriers often hop as small polarons."}}, "run_times": {"this_property": ["Our DFT code, r²SCAN single point with band energies, 4 runs (10 atoms, 4×4×4 k-mesh): from 13 s (bands at 1 k-point) to 30 s (bands at 74 k-points) on 4 vCPUs (Intel Xeon), summing to 91 s.", "Our DFT code, r²SCAN single point with band energies, 3 runs (10 atoms, 4×4×4 k-mesh): from 22 s (bands at 283 k-points) to 26 s (bands at 320 k-points) on 16 vCPUs (Intel Xeon), summing to 70 s.", "BoltzTraP2, band interpolation and Boltzmann transport (10 atoms, 4 bands, 494 irreducible k-points): 31 s on 4 vCPUs (AMD EPYC).", "Together these used 27 vCPU-minutes."]}}